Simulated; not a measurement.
{"formula": "NdHo3S6", "space_group": "P2_1/m", "property": "lattice thermal conductivity", "of": {"temperature_K": 600}, "method": {"name": "the phonons' Boltzmann equation with three-phonon, four-phonon and isotope scattering, and wave-like tunnelling between branches, on forces from r²SCAN", "program": "Our DFT code, phono3py 4.13 and FourPhonon 1.3, with our own scripts for the force constants", "known_error": "In our test of r²SCAN near 300 K on 44 crystals that are bonded in three dimensions, it lay typically 13% above single crystals' measured values and 50% above polycrystals', and one in ten was off by a factor of 2."}, "notes": ["The crystal is taken as perfectly ordered, and any mixing of its elements on one kind of site, as in a solid solution, would usually lower the conductivity, and greatly if their masses differ widely.", "The conductivity is a mean over directions, for the perfect lattice as it is at 0 K, whether or not that survives to this temperature.", "The force constants were fitted to the forces in 70 randomly displaced supercells, with Born charges found by perturbation theory in our DFT code with r²SCAN.", "The strongest bonds set the cubic forces' share, which says little of a loosely held atom.", "The carriers' medians are weighted by the heat that each mode carries, and that of the free path needn't be the product of the other two. These medians follow whichever modes still carry the heat, so more scattering can raise them.", "Branches are counted from the lowest at each wavevector.", "The phonons' mesh has 325 wavevectors, and a listed mode's share of the heat is that of all its equivalent wavevectors together. The modes nearest Γ also stand for the longer waves that the mesh misses, so their shares, and those of the lowest frequencies, depend on the mesh.", "Tunnelling between branches is in the conductivity, and is left out of the shares of the heat and of the medians.", "An element's sites are numbered in the order in which the structure lists them.", "Wavevectors q are in the reciprocal axes of the conventional cell.", "Our tests of these vibrations against measurement had no crystal with a partly filled 4f shell in the core.", "The remaining notes are on the crystal's structure and ground state.", "Nd and Ho are calculated as trivalent, with their 4f electrons held in the core, so those moments and levels are left out. Their PAW files are pslibrary's, regenerated with an added f projector that was set by agreement with VASP.", "The gap in r²SCAN is typically 20 to 30% too narrow, by our tests."], "structure": {"cell": {"a": 11.026, "b": 3.967, "c": 11.301, "beta": 108.79}, "sites": [["Nd", "2e", 0.0488, 0.25, 0.1946], ["Ho", "2e", 0.1614, 0.25, 0.5866], ["Ho", "2e", 0.4405, 0.25, 0.3326], ["Ho", "2e", 0.6802, 0.25, 0.0021], ["S", "2e", 0.1178, 0.25, 0.9633], ["S", "2e", 0.3949, 0.25, 0.5589], ["S", "2e", 0.4777, 0.25, 0.1118], ["S", "2e", 0.7354, 0.25, 0.7724], ["S", "2e", 0.8036, 0.25, 0.2513], ["S", "2e", 0.918, 0.25, 0.5938]], "relaxed_in": "r²SCAN", "starting_structure": "a calculated one from the Materials Project"}, "values": {"conductivity_W_per_m_K": 1.8, "conductivity_by_axis_W_per_m_K": {"a": 1.3, "b": 2.2, "c": 1.8}, "principal_conductivities_W_per_m_K": [1.3, 1.8, 2.2], "isotopically_pure_conductivity_W_per_m_K": 1.8, "conductivity_in_100_nm_grains_W_per_m_K": 1.4, "conductivity_by_axis_within_one_100_nm_grain_W_per_m_K": {"a": 1.1, "b": 1.8, "c": 1.3}, "frequency_below_which_heat_is_carried_in_100_nm_grains_cm-1": {"50%": 54, "90%": 111}, "percent_of_heat_by_the_lowest_three_branches_in_100_nm_grains": 51, "lattice_thermal_diffusivity_mm2_per_s": 1.0, "isochoric_heat_capacity_MJ_per_m3_K": 1.74, "heat_carriers": {"median_free_path_nm": 18, "median_speed_km_per_s": 2.2, "median_lifetime_ps": 8.2, "percent_of_heat_capacity_that_carries_half_the_heat": 0.86}, "frequency_below_which_heat_is_carried_cm-1": {"50%": 43, "90%": 103}, "percent_of_heat_by_frequency_cm-1": {"0 to 20": 8, "20 to 40": 36, "40 to 60": 22, "60 to 80": 13, "80 to 100": 10, "100 to 120": 5, "120 to 140": 2, "over 140": 4}, "percent_of_heat_by_branch": {"1": 17, "2": 21, "3": 23, "4": 4, "5": 3, "6": 3, "7 to 60": 29}, "modes_that_carry_the_most_heat": [{"branch": 3, "at": "q = (0, 0, 1/5)", "equivalent_wavevectors": 2, "frequency_cm-1": 31, "speed_km_per_s": 4.9, "lifetime_ps": 32, "percent_of_heat": 4.7}, {"branch": 3, "at": "q = (0, 1/13, 0)", "equivalent_wavevectors": 2, "frequency_cm-1": 31, "speed_km_per_s": 4.6, "lifetime_ps": 24, "percent_of_heat": 3.5}, {"branch": 3, "at": "q = (1/5, 0, 0)", "equivalent_wavevectors": 2, "frequency_cm-1": 30, "speed_km_per_s": 4.5, "lifetime_ps": 21, "percent_of_heat": 2.7}, {"branch": 3, "at": "q = (0, 1/13, 1/5)", "equivalent_wavevectors": 4, "frequency_cm-1": 42, "speed_km_per_s": 4.4, "lifetime_ps": 12, "percent_of_heat": 2.5}, {"branch": 3, "at": "q = (1/5, 1/13, 0)", "equivalent_wavevectors": 4, "frequency_cm-1": 39, "speed_km_per_s": 4.1, "lifetime_ps": 11, "percent_of_heat": 2.0}, {"branch": 2, "at": "q = (0, 1/13, 1/5)", "equivalent_wavevectors": 4, "frequency_cm-1": 24, "speed_km_per_s": 2.6, "lifetime_ps": 26, "percent_of_heat": 2.0}, {"branch": 1, "at": "q = (0, 0, 1/5)", "equivalent_wavevectors": 2, "frequency_cm-1": 15, "speed_km_per_s": 2.5, "lifetime_ps": 50, "percent_of_heat": 2.0}, {"branch": 3, "at": "q = (1/5, 1/13, −1/5)", "equivalent_wavevectors": 4, "frequency_cm-1": 43, "speed_km_per_s": 4.2, "lifetime_ps": 9.2, "percent_of_heat": 1.8}], "heat_capacity_weighted_anharmonic_linewidth_percent_of_frequency": 3.8, "cubic_forces_at_classical_thermal_displacements_percent_of_harmonic": 24, "four_phonon_percent_of_heat_carrying_phonons_scattering": 8, "tunnelling_percent_of_conductivity": 15}, "ground_state": {"method": "r²SCAN", "program": "our DFT code", "energy_above_hull_meV_per_atom": 0, "magnetic_order_without_4f_moments": "none"}, "notes_on_the_results": {"notes": ["The direction of the lowest principal value lies 1° from a.", "The conductivity would be 8% higher without four-phonon scattering, and 1% lower in the relaxation-time approximation.", "Our own correction for the longest sound waves, which phono3py's mesh samples poorly, gives 13% of the conductivity.", "The grains' walls are taken to scatter every phonon. The conductivity in grains includes 0.26 W/(m K) of tunnelling, which was calculated again with the walls' scattering added to the modes' widths. The values by axis within one grain include tunnelling.", "Tunnelling isn't calculated again for the mean values without four-phonon scattering and with one isotope of each element, but is held at 0.26 W/(m K).", "By the fitted force constants, the lowest optical mode at Γ is 42 cm⁻¹, moving the atoms mostly along b, with 79% of its kinetic energy on Ho (45% on Ho1 and 21% on Ho3) and 18% on S; and the lowest mode of the waves that double the cell, at q = (1/2, 0, 0), is 27 cm⁻¹, moving the atoms mostly along b, with 57% of its kinetic energy on Ho (51% on Ho1), 22% on Nd and 21% on S. Under 40 cm⁻¹ the fit can be off by tens of cm⁻¹, and can hide a weak instability. A mode can be low because its atoms are heavy, so these shares needn't show which atom is held most loosely.", "The 4f levels of Ho and Nd, which scatter phonons and hold heat in a real crystal, are left out.", "A separate calculation of its harmonic spectrum, by frozen waves, found no imaginary mode at its own wavevectors."]}, "run_times": {"this_property": ["Drawing of randomly displaced supercells: 2 s on 4 vCPUs (AMD EPYC).", "Our DFT code, r²SCAN single point, 74 runs: from 10 s (60 atoms, 5 k-points) to 62 s (100 atoms, 12 k-points) on 16 vCPUs (AMD EPYC), summing to 33 min.", "Our DFT code, r²SCAN DFPT permittivity and Born charges with their ground state (20 atoms, 48 k-points, 336-point k-mesh for the field's response in a reduced basis): 8.1 min on 16 vCPUs (AMD EPYC).", "phono3py and FourPhonon, phonon Boltzmann transport with three-phonon scattering and randomly sampled four-phonon processes, after a fit of force constants to given forces (20 atoms, 325 three-phonon q-points): 7.8 min on 16 vCPUs (AMD EPYC).", "Together these used 13 vCPU-hours."]}}